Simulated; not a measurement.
{"formula": "Ca2Rh3CuAs4", "space_group": "P-4m2", "property": "relaxed structure and formation energy", "method": {"name": "r²SCAN", "program": "dft", "known_error": "On compounds other than oxides and halides in our tests, it missed measured formation enthalpies by 0.06 eV per atom and volumes by 1.6% on average. Its competing phases and elements may have used any of our builds. Put on one zero, their energies agreed within 0.13 meV per atom in nine of ten, but about one magnetic run in fifty ended in another state."}, "notes": ["A learned potential took the relaxation's first steps, and DFT finished it. No distortion of lower symmetry was looked for, except any that an order of spins or orbitals brings, so the crystal may be unstable against one.", "The hull is built from a list of measured and predicted phases of these elements, in the same method. Most of those were relaxed by a learned potential and then loosely by DFT, which in a few left the potential's cell as it was.", "In our tests the cohesive energies of 22 transition metals missed by 0.4 eV per atom on average, and a compound carries its elements' errors in proportion.", "The states at the Fermi level are averaged over about 0.1 eV.", "A label such as Rh1 counts that element's sites, in the structure's order.", "Our list of phases has no other structure of this formula, so none was compared."], "values": {"formation_energy_eV_per_atom": -0.736, "energy_above_hull_meV_per_atom": 106, "cohesive_energy_eV_per_atom": 4.32, "band_gap_eV": 0.0, "states_at_fermi_level_per_eV_per_atom": 0.55, "unenhanced_sommerfeld_coefficient_mJ_per_K2_per_mol_of_atoms": 1.3, "density_g_per_cm3": 6.93, "volume_Å3_per_atom": 18.02, "magnetic_order": "none", "dimensions_of_bonding": 3, "is_polar": false, "nearest_neighbours_Å": {"Rh–As": 2.44, "Cu–As": 2.5, "Ca–As": 3.24}, "neighbours": {"Ca": "8 As (4 at 3.24 and 4 at 3.26 Å), 6 Rh (2 at 3.27 and 4 at 3.29 Å) and 2 Cu at 3.27 Å [1 more As at 3.75 Å]", "Rh1": "4 As at 2.50 Å and 4 Cu at 3.04 Å [RhAs₄ tetrahedron, angles 105 to 118°]", "Rh2": "5 As at 2.44 Å [distorted RhAs₅ square pyramid]", "Cu": "4 As at 2.50 Å and 4 Rh at 3.04 Å [CuAs₄ tetrahedron, angles 105 to 118°]", "As1 and As2": "4 Rh at 2.44 Å and 4 Ca at 3.24 Å", "As3": "3 Rh (1 at 2.44 and 2 at 2.50 Å), 2 Cu at 2.50 Å and 4 Ca at 3.26 Å"}, "shortest_distances_of_other_pairs_Å": {"Rh–Rh": 3.81}, "lowest_mixture_of_other_formulas": [{"formula": "Ca5Rh19As12", "space_group": "P-62m", "share_of_atoms": 0.465, "formation_energy_eV_per_atom": -0.804, "structure_is_by_analogy": true}, {"formula": "CaCuAs", "space_group": "P6_3/mmc", "share_of_atoms": 0.3, "formation_energy_eV_per_atom": -0.946, "structure_is_from": "the Materials Project"}, {"formula": "RhAs2", "space_group": "P2_1/c", "share_of_atoms": 0.165, "formation_energy_eV_per_atom": -0.568, "structure_is_from": "the Materials Project"}, {"formula": "CaAs", "space_group": "P-62m", "share_of_atoms": 0.071, "formation_energy_eV_per_atom": -1.288, "structure_is_from": "the Materials Project"}], "energy_above_that_mixture_meV_per_atom": 106}, "structure": {"cell": {"a": 4.295, "c": 9.769}, "sites": [["Ca", "2g", 0, 0.5, 0.252], ["Rh", "1a", 0, 0, 0], ["Rh", "2g", 0, 0.5, 0.6181], ["Cu", "1b", 0.5, 0.5, 0], ["As", "1c", 0.5, 0.5, 0.5], ["As", "1d", 0, 0, 0.5], ["As", "2g", 0, 0.5, 0.868]], "relaxed_in": "r²SCAN", "before_relaxation": {"source": "a calculated one from the Alexandria database", "space_group": "P-4m2", "cell": {"a": 4.281, "c": 10.1}, "sites": [["Ca", "2g", 0, 0.5, 0.2494], ["Rh", "1a", 0, 0, 0], ["Rh", "2g", 0, 0.5, 0.6248], ["Cu", "1b", 0.5, 0.5, 0], ["As", "1c", 0.5, 0.5, 0.5], ["As", "1d", 0, 0, 0.5], ["As", "2g", 0, 0.5, 0.8675]]}}, "notes_on_the_results": {"notes": ["Through its 8 As, Ca shares faces with 4 Ca and 5 Rh, edges with 4 Ca, 2 Rh and 2 Cu, and corners with 4 Ca, 8 Rh and 4 Cu. Through its 4 As, Rh1 shares edges with 4 Ca and 4 Cu, and corners with 8 Ca and 8 Rh (Rh–As–Rh 118 to 121°). Through its 5 As, Rh2 shares faces with 5 Ca, edges with 4 Rh, and corners with 4 Ca, 6 Rh (Rh–As–Rh 121 to 123°) and 2 Cu. Through its 4 As, Cu shares edges with 4 Ca and 4 Rh, and corners with 8 Ca, 4 Rh and 4 Cu (Cu–As–Cu 118°).", "The formation energy is relative to fcc Ca, fcc Rh, fcc Cu and black As (not its usual form).", "No lower state came from starting with parallel or opposed spins."]}, "run_times": {"relaxation_and_ground_state": ["The learned potential PET-MAD, first guess at the structure, which DFT may not use (10 atoms): 13 s on 4 vCPUs (AMD EPYC).", "r²SCAN single point, 9 runs (10 atoms): from 11 s (192 k-points, light settings) to 24 s (486 k-points) on 4 vCPUs (AMD EPYC), summing to 2.5 min.", "r²SCAN single point, 3 runs (20 atoms, spin-polarised, light settings): from 18 s (98 k-points) to 37 s (100 k-points) on 16 vCPUs, summing to 87 s.", "r²SCAN relaxation (10 atoms, 216 k-points, 4 steps): 25 s on 4 vCPUs (AMD EPYC).", "r²SCAN single point with band energies (10 atoms, 256 k-points, bands at 126 k-points): 15 s on 16 vCPUs (AMD EPYC).", "Together these used 40 vCPU-minutes."]}}